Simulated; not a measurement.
{"fragment": "RhCl(CO)2", "formula": "RhC2O2Cl", "covered_by": "Si*, 10 in the cell, or 9.9 a nm²", "face": "Rh(111)", "about": "Part of a network of reactions for the thermal atomic layer deposition of Rh on itself. The slab was cut from the crystal at rev-vdW-DF2's lattice (a = 3.811 Å), and is 6.6 Å thick, with its lowest 50% of atoms held. In rev-vdW-DF2's tests of this slab with Cl, CO and an adatom, a finer k-mesh than the energies' moved an energy of adsorption by up to 0.01 eV (0.6%), a wider cell (where the site was the same) by 0.04 eV (2.1%), and more held layers by 0.06 eV (3.0%), where the percentages are of those energies' mean size. The clean slab has no moment in rev-vdW-DF2, but r²SCAN+rVV10 has a magnetic state that is 3 meV an atom lower, which isn't used.", "method": "Plane-wave PAW DFT in our DFT code. rev-vdW-DF2 made the structures and vibrations, from starts that learned potentials proposed, and r²SCAN+rVV10, optB88-vdW and RPBE are single points on those structures. optB88-vdW is close kin to rev-vdW-DF2, so their agreement shows little. RPBE has no dispersion, so it binds large fragments too weakly, to the slab and to each other. A star marks what is adsorbed. Energies are electronic, with no zero-point energy unless they say so. PET-MAD ran with D3 dispersion. The slab is Rh64, with its lowest 32 atoms held, in a cell of 1.01 nm² by 25 Å, with a dipole correction. Its k-mesh is 2×2 shifted for structures and 3×3 shifted for energies, which are extrapolated from a Gaussian smearing of 0.2 eV. Each energy had a search for lower electronic states. rev-vdW-DF2's also tested for a magnet, and the other methods have spin only where it found one. In a bond or a structure the slab's atoms are marked (s) and the layer's (l), and z is from the slab's highest atom under the layer alone. Atoms count as bonded within 1.22 times the sum of their covalent radii plus 0.1 Å, and hollows of different stacking aren't told apart. Wavenumbers are with the slab held still, so by the reduced mass the stretch of a bond to one of its atoms is too low, by up to about half where that atom is much the lighter. The layer is held still too, so the stretch of a heavy atom's bond to one of its light atoms can be several times too low. The layer serves as the surface. Its atoms stay near their places in the lowest arrangement found in which all touch the slab, and none of the slab's moves by over about 1.8 Å. Each energy is taken against that layer alone. Whatever the equation names is added to the whole layer. Whether such a layer would form, or last at a process's temperature, isn't tested here.", "the_layer_alone_in_rev-vdW-DF2": {"copies_by_their_bonds": {"Si to 3 Rh": 10}, "contacts_of_bonding_length_between_copies": {"Si–Si": 10}}, "known_errors": ["Against 9 binding energies of H, O and small molecules on Ru, Rh and Ir, derived from measurements, the mean absolute error was 0.33 eV (29% of the mean size) in rev-vdW-DF2, 0.49 (43%) in r²SCAN+rVV10, 0.33 (29%) in optB88-vdW and 0.29 (25%) in RPBE. In rev-vdW-DF2, all of them were too strong. RPBE's error is mostly that of NH₃ and two alkanes, which it binds too weakly or not at all. In rev-vdW-DF2, 7 differences between them of over 0.2 eV (0.61 on average) were 25% off, and 100% had the right sign. So rev-vdW-DF2 missed our pass mark (0.2 eV and 25%, with differences under 50% off and 85% right in sign). Trends between faces are barely tested. No measured case had a halogen, a precursor or a large ligand, or was on Mo or a compound.", "In all 26 whole reactions that were checked against tabulated enthalpies (of metal halides, carbonyls and RuO₄), all four methods put the way from the gaseous precursor to the film too far uphill, by a mean 1.6 to 1.9 eV a molecule (47% to 57% of the mean size). Their spread doesn't show this error, and how it's shared among the steps is unknown.", "That check is of clean faces. Among spectators only two values were checked, water's binding among O on Ru and CO's barrier to burning among O on Rh (with 0.44 of a layer, against the measured 0.5), and the mean absolute error was 0.18 eV (20% of the mean size) in rev-vdW-DF2, 0.33 (37%) in r²SCAN+rVV10, 0.18 (21%) in optB88-vdW and 0.27 (30%) in RPBE. These are too few for a pass.", "A lower arrangement may exist. A fragment that is no step's reactant has seldom had such a start.", "Of 161 random states and tops on covered faces, a search twice as long from another seed found one lower by over 0.1 eV for 29 (18%), by 1.12 eV at most, and only a higher one for 25. It found one for 1 of the 2 that had none.", "In 14 random cases with no spin in the narrower cells, VASP's r²SCAN+rVV10 gave the saddles' heights over their two ends within 0.008 eV of this program's on average (1.0% of their mean size), and 0.04 eV at worst."], "search": "The learned potential PET-MAD relaxed 112 starts, and then 96 changes to the lowest. The starts brought the free molecule down onto the layer, and as that could bond its centre to the surface, 72 more were docked. Another learned potential relaxed the lowest again, with more starts. DFT relaxed 6 of the proposed structures.", "reaction": "RhCl(CO)2(g) → RhCl(CO)2*", "its_energy_eV": {"covered": {"rev-vdW-DF2": -3.01, "r²SCAN+rVV10": -3.79, "optB88-vdW": -2.88, "RPBE": -1.65, "range": "2.14 eV, 76% of their mean size (0.91 eV without RPBE)", "signs": "agree"}, "clean": {"rev-vdW-DF2": -3.58, "r²SCAN+rVV10": -4.14, "optB88-vdW": -3.53, "RPBE": -1.92}}, "rise_from_the_clean_face_eV": {"rev-vdW-DF2": 0.56, "r²SCAN+rVV10": 0.35, "optB88-vdW": 0.65, "RPBE": 0.27, "range": "0.38 eV, 83% of their mean size (0.30 eV without RPBE)", "signs": "agree"}, "in_rev-vdW-DF2": {"bonded": "Rh to 1 Rh and 3 Si; C to 1 Rh and 2 Si; O to 1 Si; Cl to 1 Si", "bonded_on_the_clean_face": "Rh to 3 Rh; C to 1 Rh (×2); Cl to 2 Rh", "bonds_to_the_slab_Å": {"Rh1–Si(l)": [2.33, 2.54, 3.01], "Rh1–Rh(s)": [2.89], "C4–Si(l)": [1.91, 2.37], "C4–Rh(s)": [2.08], "O5–Si(l)": [1.7], "Cl6–Si(l)": [2.14]}, "own_bonds_Å": {"Rh1–C2": 1.91, "C2–O3": 1.15, "Rh1–C4": 2.0, "C4–O5": 1.39, "Rh1–Cl6": 2.73}, "bader_charge_e": -2.31, "bader_charges_e": {"Rh1": 0.0, "C2": 1.01, "O3": -1.09, "C4": -0.27, "O5": -1.29, "Cl6": -0.67}, "work_function_eV": {"the_layer_alone": 5.16, "with_it": 4.98}, "structure_Å": "Rh1 0.00 0.00 2.97; C2 -0.77 0.17 4.70; O3 -1.27 0.17 5.73; C4 -0.81 1.71 2.32; O5 -1.83 2.29 3.06; Cl6 1.93 -1.73 3.83; Rh(s) 0.18 -0.55 0.14; Si(l) -1.46 -1.37 1.78; Si(l) 1.73 -1.39 1.73; Si(l) 0.76 2.68 1.83; Rh(s) -1.13 1.76 0.27; Si(l) -2.85 2.80 1.80"}, "doubts": ["Some of these results are doubtful; see the notes after them."], "notes_on_the_results": {"doubts": ["RhCl(CO)2* has a pose 0.48 eV lower in rev-vdW-DF2 that counts as broken, though its Rh–Cl distance is only 3.12 Å, so its energy depends on where a bond is taken to end.", "In rev-vdW-DF2 5 of 6 starts of RhCl(CO)2* didn't stay as they were. The lowest of those became Rh(CO)2* + Cl*, 0.48 eV below the given state, which may be short-lived.", "On PET-MAD 69 of 112 starts of RhCl(CO)2* broke up, so it may split as it lands. Its state is only the lowest that stayed whole."]}, "run_times": ["a search for a fragment's layers with the learned potential PET-MAD (84 atoms): 1,274 s on 16 vCPUs (AMD EPYC).", "anneals by molecular dynamics, and relaxations with a learned potential, and not DFT (74 atoms): 108 s on one shared H100.", "relaxations with a learned potential, and not DFT, 2 runs (74 to 80 atoms): 1 to 58 s each on one shared H100.", "rev-vdW-DF2 relaxation of a slab in our DFT code, 11 runs (74 to 80 atoms): 38 to 714 s each on 16 vCPUs (AMD EPYC, Intel Xeon).", "rev-vdW-DF2 single point on a slab in our DFT code, with a search for lower electronic states, 4 runs (74 to 80 atoms): 53 to 333 s each on 16 vCPUs (AMD EPYC, Intel Xeon).", "a search for a fragment's poses with the learned potential PET-MAD (80 atoms): 1,673 s on 16 vCPUs (Intel Xeon).", "r²SCAN+rVV10 single point on a slab in our DFT code, with a search for lower electronic states, 2 runs (74 to 80 atoms): 221 to 290 s each on 16 vCPUs (Intel Xeon).", "optB88-vdW single point on a slab in our DFT code, with a search for lower electronic states, 2 runs (74 to 80 atoms): 45 to 72 s each on 16 vCPUs (AMD EPYC, Intel Xeon).", "RPBE single point on a slab in our DFT code, with a search for lower electronic states, 2 runs (74 to 80 atoms): 76 to 170 s each on 16 vCPUs (Intel Xeon).", "rev-vdW-DF2 force constants of an adsorbate by finite differences in our DFT code (80 atoms): 643 s on 16 vCPUs (AMD EPYC)."]}